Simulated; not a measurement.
{"formula": "Sr7CaIr2O12", "space_group": "R32", "property": "infrared spectrum", "method": {"name": "PBEsol+U (U = 2.5 eV on Ir), from the harmonic vibrations at Γ and the Born charges", "program": "dft", "known_error": "In our tests of r²SCAN on 200 measured infrared and Raman lines of 41 crystals, half of the frequencies were within 1.6% and nine in ten within 7%, soft ones worst, but no intensity was compared with a measurement; none of those tests was on a magnet or was in PBEsol+U."}, "notes": ["By symmetry, the optical modes are 9A1, seen in Raman spectra alone; 12A2, seen in infrared spectra alone; and 21E, seen in both Raman and infrared spectra.", "Only a few kinds of bond are examined in naming a mode's motion, so it may also stretch others.", "The magnetic order has less symmetry than the atoms, and the modes are averaged over its domains, so any splitting that it causes is left out.", "The lines are at their harmonic, transverse frequencies. Stability away from Γ wasn't calculated. Intensities are areas, averaged over directions and for a mole of the formula as it's written. A relative one has the largest as 100, and is null where symmetry forbids the line. Brackets give the direction of the field that is absorbed. Only the main shares of the kinetic energy are given.", "The remaining notes are on the crystal's structure and ground state.", "The ground state's two gaps alone don't show whether spin–orbit coupling has inverted the bands.", "The magnetic orders were compared without spin–orbit coupling, which is strong on Ir, and can change which is lowest.", "r²SCAN can choose the wrong magnetic order, or give one to a crystal that really has none."], "caution": "Some of these results are doubtful; see the notes after them.", "structure": {"cell": {"a": 9.754, "c": 11.656}, "sites": [["Sr", "3a", 0, 0, 0], ["Sr", "9d", 0.3655, 0, 0], ["Sr", "9e", 0.6366, 0, 0.5], ["Ca", "3b", 0, 0, 0.5], ["Ir", "6c", 0, 0, 0.2536], ["O", "18f", 0.0251, 0.8442, 0.6434], ["O", "18f", 0.0255, 0.1833, 0.152]], "relaxed_in": "r²SCAN", "starting_structure": "a calculated one from the Materials Project"}, "values": {"infrared_active_lines": 33, "strongest_line_cm-1": null}, "ground_state": {"method": "r²SCAN", "program": "dft", "energy_above_hull_meV_per_atom": 2, "magnetic_order": "ferromagnetic"}, "notes_on_the_results": {"notes": ["In r²SCAN the gap is under 0.3 eV, so the crystal was relaxed again in PBEsol+U, with a U of 2.5 eV on Ir. These results are for that crystal, and the structure that is given is the one from which it began. The new cell is 2.1% smaller, and its gap on the k-mesh is 0.30 eV. In PBEsol+U the gap is only 0.29 eV, under the 0.3 eV that we ask of an infrared spectrum. So the spectrum's numbers are only as calculated, and none but the number of lines counts as a value.", "The Born charges, as means over directions and each element's atoms, are 2.62 for Sr, 2.32 for Ca, 2.74 for Ir and −2.18 for O. A line's dipole needn't follow from the mean Born charges, since their principal values run from 1.67 to 4.15 for Sr, from 1.53 to 3.92 for Ca and from −3.26 to −1.59 for O.", "Spin–orbit coupling may invert the bands, and these values, which leave it out, could then be far off.", "The remaining notes are on the crystal's structure and ground state.", "A distortion to a lower symmetry strains the crystal by up to 0.8% and shifts atoms by up to 0.04 Å, which is averaged out in the structure that is given.", "Without a U, the gap in r²SCAN of a compound with moments on an open d shell can be several times too narrow."]}, "run_times": {"this_property": ["PBEsol+U single point, 9 runs (22 atoms, spin-polarised): from 9 s (16 k-points, light settings) to 29 s (32 k-points) on 4 vCPUs, summing to 2.4 min.", "PBEsol+U single point (22 atoms, 128 k-points, spin-polarised): 48 s on 16 vCPUs (AMD EPYC).", "PBEsol+U search for the lowest filling of the orbitals, 2 runs (22 atoms, 12 k-points, spin-polarised, light settings): 13 to 83 s each on 4 vCPUs (AMD EPYC).", "PBEsol+U relaxation, 2 runs (22 atoms, spin-polarised): 22 s (128 k-points, 2 steps) and 78 s (54 k-points, 8 steps) on 16 vCPUs.", "PBEsol+U single point with band energies, 2 runs (22 atoms, 128 k-points, spin-polarised): 29 s (bands at 16 k-points) and 2.1 min (bands at 129 k-points) on 16 vCPUs.", "PBEsol+U DFPT Γ-point phonons, permittivity and Born charges with their ground state (22 atoms, 128 k-points, further k-points of its own for the field's response, spin-polarised): 7.4 min on 16 vCPUs (AMD EPYC).", "Together these used 3.6 vCPU-hours."]}}